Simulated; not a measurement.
{"formula": "Pb2PuCl8", "space_group": "C2/m", "property": "relaxed structure and formation energy", "method": {"name": "r²SCAN+rVV10", "program": "dft", "known_error": "On compounds of Pa to Cm in our tests, with or without rVV10, it missed over 50 measured formation enthalpies by 0.07 to 0.08 eV per atom and 147 volumes by 2.2% on average."}, "notes": ["A learned potential took the relaxation's first steps, and DFT finished it. No distortion of lower symmetry was looked for, except any that an order of spins or orbitals brings, so the crystal may be unstable against one.", "The hull is built from a list of measured and predicted phases of these elements, in the same method. Most of those were relaxed by a learned potential and then loosely by DFT, which in a few left the potential's cell as it was.", "In our tests the cohesive energies of Th to Cm missed by up to 1 eV per atom.", "Without spin–orbit coupling, which lowers free atoms of Tl, Pb, Bi and Po, the cohesive energy is too high.", "The density takes Pu's mass number as 244.", "A label such as Cl1 counts that element's sites, in the structure's order.", "The formation energy is relative to fcc Pb, distorted δ-Pu (not its usual form, antiferromagnetic in r²SCAN+rVV10, unlike the real metal) and Cl₂ molecules.", "Our list of phases has no other structure of this formula, so none was compared.", "A partly filled 5f shell has several states in r²SCAN, and a calculation can end in one that is up to 0.1 eV per atom above the lowest, with another gap and another ranking of the magnetic orders.", "The moments on plutonium are the spins alone, without the orbital moment, which opposes the spin and is usually as large or larger. The real moments on plutonium, and their order, may be quite different, or they may vanish.", "Plutonium has no stable isotope, so this crystal is radioactive.", "r²SCAN+rVV10 can choose the wrong magnetic order, or give one to a crystal that really has none."], "caution": "Some of these results are doubtful; see the notes after them.", "values": {"formation_energy_eV_per_atom": -1.728, "energy_above_hull_meV_per_atom": 49, "cohesive_energy_eV_per_atom": 3.58, "band_gap_eV": 1.06, "gap_is_direct": false, "least_direct_gap_eV": 1.1, "density_g_per_cm3": 4.9, "volume_Å3_per_atom": 29.02, "magnetic_order": "ferromagnetic", "kind_of_order_is_decided_in_this_method": false, "net_moment_μB_per_formula_unit": 4.0, "dimensions_of_bonding": 3, "is_polar": false, "nearest_neighbours_Å": {"Pu–Cl": 2.54, "Pb–Cl": 2.76}, "neighbours": {"Pb": "7 Cl at 2.76 to 3.22 Å [1 more Cl at 3.43 Å]", "Pu": "6 Cl (2 at 2.54 and 4 at 2.63 Å) [PuCl₆ octahedron, angles 84 to 96°]", "Cl1": "1 Pu at 2.54 Å and 1 Pb at 3.06 Å", "Cl2": "2 Pb at 2.76 and 2.82 Å (99° apart)", "Cl3": "1 Pu at 2.63 Å and 2 Pb at 2.94 and 3.22 Å"}, "lowest_mixture_of_other_formulas": [{"formula": "PbCl2", "space_group": "Pnma", "share_of_atoms": 0.545, "formation_energy_eV_per_atom": -1.464, "structure_is_from": "the Materials Project"}, {"formula": "PuCl4", "space_group": "C2/c", "share_of_atoms": 0.455, "formation_energy_eV_per_atom": -2.151, "structure_is_by_analogy": true}], "energy_above_that_mixture_meV_per_atom": 49}, "structure": {"cell": {"a": 12.194, "b": 9.103, "c": 6.057, "beta": 108.24}, "sites": [["Pb", "4i", 0.3487, 0, 0.6041], ["Pu", "2a", 0, 0, 0], ["Cl", "4i", 0.1259, 0, 0.7368], ["Cl", "4i", 0.4147, 0, 0.1973], ["Cl", "8j", 0.1496, 0.1926, 0.2467]], "relaxed_in": "r²SCAN+rVV10", "before_relaxation": {"source": "a calculated one from the Alexandria database", "space_group": "C2/m", "cell": {"a": 12.163, "b": 9.213, "c": 6.567, "beta": 109.04}, "sites": [["Pb", "4i", 0.341, 0, 0.5653], ["Pu", "2a", 0, 0, 0], ["Cl", "4i", 0.1254, 0, 0.7597], ["Cl", "4i", 0.42, 0, 0.2201], ["Cl", "8j", 0.143, 0.1931, 0.2522]]}}, "notes_on_the_results": {"notes": ["Without spin–orbit coupling, the formation energy of a compound of Pb or Bi is probably too low.", "Through its 7 Cl, Pb shares edges with 3 Pb and 1 Pu, and corners with 3 Pu. Through its 6 Cl, Pu shares edges with 2 Pb, and corners with 6 Pb.", "The magnetic order is undecided, since the lowest states are too close to rank with confidence.", "The magnetic order is in doubt, since the runs that ranked the orders may have filled the orbitals differently.", "The band gap is indirect, from a point near k = (0.37, 0.41, 0.11) to the zone-boundary point k = (1, 0, −0.5). Both edges of the gap belong to the majority spin. The least direct gap within one spin lies at a point near k = (0.33, 0.44, 0.12). r²SCAN puts the filled 5f levels of plutonium too high and the empty ones too low, so the real gap may be much wider than r²SCAN's, as it was by 1.5 to 2 eV in our tests of three dioxides. The calculation leaves out spin–orbit coupling, which may narrow or close its gap. In our tests on 186 insulators with lead, it took 0.3 eV off the gap in the median, and up to 1.4. Here k is in the reciprocal axes of the conventional cell.", "Its bands and formation energy have no values with spin–orbit coupling, since the further runs for that didn't find the crystal's gap again, even without the coupling. In r²SCAN+rVV10 their gaps are 0.98 eV with it and 1.12 eV without it, on their own k-mesh."]}, "run_times": {"relaxation_and_ground_state": ["The learned potential PET-OMat, first guess at the structure, which DFT may not use (11 atoms): 10 s on 4 vCPUs (Intel Xeon).", "r²SCAN+rVV10 single point, 6 runs (11 atoms, spin-polarised): from 47 s (30 k-points, light settings) to 7.0 min (30 k-points) on 4 vCPUs (Intel Xeon), summing to 15 min.", "r²SCAN+rVV10 single point, 11 runs (spin-polarised): from 19 s (11 atoms, 60 k-points, light settings) to 8.1 min (22 atoms, 60 k-points) on 16 vCPUs, summing to 14 min.", "r²SCAN+rVV10 relaxation, 6 runs (spin-polarised): from 48 s (11 atoms, 30 k-points, 2 steps) to 5.3 min (22 atoms, 16 k-points, 2 steps) on 16 vCPUs (Intel Xeon), summing to 17 min.", "r²SCAN+rVV10 relaxation (22 atoms, 60 k-points, spin-polarised, 2 steps): 4.4 min on 32 vCPUs (AMD EPYC).", "r²SCAN+rVV10 single point with band energies, 5 runs (11 atoms, spin-polarised): from 34 s (24 k-points, bands at 19 k-points) to 76 s (126 k-points, bands at 92 k-points) on 16 vCPUs (Intel Xeon), summing to 4.9 min.", "r²SCAN+rVV10+SOC single point with band energies, 2 runs (11 atoms, 24 k-points): 5.8 min (bands at 19 k-points) and 11 min (with a search for the band edges over many further k-points) on 16 vCPUs (Intel Xeon).", "Together these used 17 vCPU-hours."]}}